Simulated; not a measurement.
{"material": "amorphous SiO₂/largely crystalline HfO₂ with an oxide layer of Ba, at 3.6×10¹⁴ cations/cm²", "family": "thinner and thicker dipole layers between amorphous silica and largely crystalline hafnia", "design": {"dopant": "Ba", "codopant": null, "share": 50, "cations": 4}, "added_cations_1e14_per_cm2": {"Ba": 3.63}, "method": "Learned potentials made this structure. NEP89 quenched the two films, and PET-MAD relaxed them, and then, with every mass set to 25 u, melted the middle of the stack at 5000 K, held it at 3200 K for 4.5 ps, cooled it to 1400 K in 9 ps and then to 100 K, and relaxed it. r²SCAN at 500 eV (PAW, Γ point, dipole correction) then relaxed it for up to 12 steps, towards 0.12 eV/Å. Atoms tagged 0 stayed where the potentials put them, and those tagged 2 moved as one body. The undoped stacks' and crystalline oxides' values were calculated beforehand in the DFT code, with the same PAW files. A threshold shift is the vacuum step of a blank, which is the same stack with a layer of HfO₂, less this stack's. The blank's layer has as many cations as this one. What HSE06 adds to the blank is taken from a blank with eight. No cell was tested for whether bonds still join the silica to the hafnia.", "check_against_measurements": "At this dose the method failed its check. With La, Al and Y, mean shifts from the blank were 0.165 V off, where predicting no shift gives 0.166, though the three came out in the measured order. From the stack with no layer, which wasn't the check's zero, they were 0.05 V off. The measured values were interpolated or scaled from other doses, and the other elements and quantities are unchecked at this one. No measured shift was compared for Ba.", "limits": "There is no silicon channel, gate metal or fixed charge, and the layer was put at the interface by hand. The potentials have no explicit long-range electrostatics. PET-MAD's energies favour large dipoles more than r²SCAN's do, so it probably exaggerates differences between layers. The slab's free faces can set its gap. The melt's height is fixed by an assumed volume for each oxide, which the added thickness mostly repeats.", "note": "This is one small glass. Its step scatters from glass to glass by 0.6 to 1.2 V, depending on the layer, so only the mean of many is a prediction. A state's shares are as the DFT code divides it among the atoms, and another division would give other shares.", "zero_of_the_shifts": "The blank only adds HfO₂ to HfO₂, which should shift nothing, yet its vacuum step lies 0.21 ± 0.05 V from that of the stack with no layer, for an unknown cause. So the zero of these shifts is unsure by about that much, and those from the blank were mostly more negative than the measured ones.", "threshold_shift_of_all_cells_V": {"mean": -0.871, "standard_error": 0.087, "cells": 127, "mean_from_the_stack_with_no_layer": -0.658}, "r2SCAN": {"vacuum_step_hafnia_less_silica_eV": -1.24, "slab_gap_eV": 4.084, "highest_filled_state_shares": {"O": 0.95, "Si": 0.0, "Hf": 0.05, "Ba": 0.0}, "lowest_empty_state_shares": {"O": 0.54, "Si": 0.02, "Hf": 0.29, "Ba": 0.15}, "threshold_shift_V": -0.466, "largest_force_left_eV_per_angstrom": 0.115, "dopants": {"Ba": {"effective_coordination_number": 5.26, "oxygen_bond_angstrom": 2.704, "share_of_its_oxygens_on_Si": 0.65, "share_of_its_oxygens_on_Hf": 0.5}}, "Si_O_Si_bridges": 45, "oxygens_on_one_Si": 7, "O_O_bonds": 0}, "structure_from_the_learned_potentials": {"cell_angstrom": [10.5, 10.5, 28.0], "elements": "O O O O O Si Si O Si Si Si Si O O O O O O Si O O O Si O Si Si O Si Si O O O O O O Si O O O O Si O O O O Si Si Si O O O Si Si Si O O O O O O O Si O O O Si O O Si Si O O Hf Hf O Hf Hf O Hf O O O O O Hf O O O O Hf O O Hf Hf Hf Hf Hf O Hf O O Hf Hf O O O O O O O O Hf O O Hf O Hf O O O O O Hf O O Hf O O O O O Hf O O O O Hf O Hf O O O Hf O Ba Ba O O O Ba Ba O", "tags": "11100010101011010011110001001100010111001110101101010011110111000111000021212112221112111112212111112221211122222222222121111112212221112112122211111111", "positions_angstrom": [[7.401, 0.692, 9.77], [1.135, 7.871, 9.583], [7.768, 6.764, 12.261], [3.056, 2.138, 5.201], [9.836, 2.84, 7.493], [6.588, 8.017, 8.45], [0.235, 5.071, 14.787], [6.633, 6.939, 7.246], [2.724, 8.202, 9.273], [5.746, 5.693, 6.758], [6.051, 3.794, 10.968], [9.728, 3.36, 5.939], [9.501, 9.846, 10.411], [4.77, 4.241, 11.825], [7.892, 8.933, 8.295], [2.95, 0.711, 10.799], [4.562, 0.267, 6.368], [6.863, 2.815, 7.433], [7.687, 6.482, 10.69], [2.012, 7.539, 12.654], [6.926, 2.688, 11.783], [6.548, 7.417, 9.953], [1.737, 2.535, 6.034], [1.404, 1.349, 7.11], [3.181, 6.99, 6.613], [0.149, 6.539, 9.712], [0.522, 5.616, 8.442], [4.098, 9.515, 7.234], [9.734, 10.477, 11.919], [3.764, 1.892, 13.059], [2.936, 9.624, 8.386], [5.341, 8.984, 8.124], [10.031, 4.957, 6.064], [9.812, 9.44, 13.108], [1.696, 6.51, 6.212], [1.62, 1.639, 10.819], [3.588, 8.299, 10.677], [2.285, 4.609, 13.033], [3.284, 7.019, 8.248], [5.412, 4.876, 8.119], [3.957, 0.652, 12.11], [0.66, 1.67, 9.542], [7.098, 4.935, 10.561], [1.871, 3.975, 6.803], [2.784, 5.742, 11.056], [6.883, 3.196, 5.839], [1.501, 5.98, 12.271], [3.138, 4.293, 11.664], [3.531, 8.483, 6.112], [0.521, 1.053, 11.951], [0.426, 2.668, 5.078], [3.44, 8.234, 12.309], [5.512, 3.273, 8.233], [0.095, 1.511, 8.066], [9.016, 6.745, 9.757], [0.454, 3.95, 17.351], [0.34, 5.809, 11.125], [0.314, 6.057, 13.503], [6.562, 4.777, 5.709], [5.58, 0.382, 11.709], [8.21, 0.619, 12.239], [8.547, 10.178, 9.112], [9.449, 0.382, 7.968], [4.343, 6.039, 6.033], [8.344, 2.953, 5.231], [6.984, 1.12, 11.289], [5.478, 2.869, 9.769], [4.486, 7.619, 13.428], [0.892, 5.282, 6.904], [4.426, 1.811, 5.991], [4.299, 2.592, 7.414], [5.72, 2.302, 5.143], [7.481, 1.768, 22.492], [0.597, 2.644, 18.844], [2.228, 0.624, 22.911], [0.359, 8.139, 18.838], [3.981, 1.775, 22.491], [5.906, 9.571, 19.101], [9.267, 0.24, 17.62], [2.225, 5.878, 22.919], [0.478, 3.028, 20.912], [9.228, 8.318, 22.86], [7.568, 4.373, 17.214], [2.254, 3.121, 10.962], [4.048, 2.603, 18.797], [5.733, 0.624, 22.914], [5.83, 1.668, 18.88], [3.997, 3.842, 17.162], [2.287, 4.131, 19.217], [7.483, 2.885, 18.737], [0.23, 9.256, 17.175], [0.476, 5.553, 21.104], [3.976, 7.028, 22.489], [2.227, 10.393, 17.52], [9.229, 9.686, 21.382], [5.608, 5.342, 17.315], [7.418, 8.219, 18.822], [5.731, 4.147, 19.174], [9.436, 5.324, 17.647], [1.71, 5.161, 15.498], [9.226, 5.876, 22.922], [0.478, 1.771, 22.492], [5.73, 9.689, 21.386], [0.61, 1.197, 17.112], [5.728, 5.88, 22.918], [0.914, 6.462, 17.966], [6.236, 6.788, 18.395], [5.902, 6.244, 15.527], [7.481, 0.303, 21.094], [5.728, 3.066, 22.866], [9.229, 3.063, 22.874], [2.228, 9.692, 21.382], [2.225, 8.319, 22.855], [0.477, 8.279, 20.902], [7.479, 7.025, 22.491], [0.477, 0.306, 21.096], [9.228, 4.435, 21.399], [7.488, 3.026, 20.913], [5.724, 8.32, 22.861], [4.019, 0.877, 17.235], [3.979, 8.28, 20.902], [2.293, 1.544, 18.986], [2.325, 5.162, 17.401], [3.804, 6.501, 17.071], [9.256, 9.51, 19.288], [5.962, 0.126, 17.405], [5.565, 9.31, 15.798], [7.483, 8.275, 20.904], [3.977, 5.552, 21.106], [2.041, 9.314, 19.156], [3.982, 0.306, 21.098], [5.728, 4.44, 21.396], [2.23, 3.065, 22.866], [7.588, 1.42, 17.1], [9.202, 4.173, 19.298], [10.167, 3.636, 14.418], [0.476, 7.027, 22.488], [7.774, 9.372, 17.171], [4.4, 7.798, 15.516], [9.227, 0.619, 22.912], [9.069, 6.995, 18.664], [7.48, 5.552, 21.105], [2.225, 4.438, 21.395], [3.98, 3.028, 20.909], [7.098, 8.857, 13.473], [1.969, 2.432, 14.663], [9.596, 5.889, 15.684], [3.447, 9.781, 12.839], [2.809, 9.011, 16.083], [7.709, 4.726, 14.007], [0.613, 8.267, 14.803], [9.272, 1.688, 19.003]]}, "structure_after_r2SCAN": {"cell_angstrom": [10.5, 10.5, 28.0], "elements": "O O O O O Si Si O Si Si Si Si O O O O O O Si O O O Si O Si Si O Si Si O O O O O O Si O O O O Si O O O O Si Si Si O O O Si Si Si O O O O O O O Si O O O Si O O Si Si O O Hf Hf O Hf Hf O Hf O O O O O Hf O O O O Hf O O Hf Hf Hf Hf Hf O Hf O O Hf Hf O O O O O O O O Hf O O Hf O Hf O O O O O Hf O O Hf O O O O O Hf O O O O Hf O Hf O O O Hf O Ba Ba O O O Ba Ba O", "tags": "11100010101011010011110001001100010111001110101101010011110111000111000021212112221112111112212111112221211122222222222121111112212221112112122211111111", "positions_angstrom": [[7.43, 0.668, 9.769], [1.151, 7.865, 9.6], [7.815, 6.78, 12.254], [3.056, 2.138, 5.201], [9.836, 2.84, 7.493], [6.588, 8.017, 8.45], [0.343, 4.88, 14.737], [6.633, 6.939, 7.246], [2.734, 8.195, 9.273], [5.746, 5.693, 6.758], [6.093, 3.753, 10.976], [9.728, 3.36, 5.939], [9.528, 9.809, 10.405], [4.824, 4.143, 11.874], [7.892, 8.933, 8.295], [2.96, 0.561, 10.801], [4.562, 0.267, 6.368], [6.863, 2.815, 7.433], [7.706, 6.478, 10.693], [2.096, 7.4, 12.649], [6.981, 2.633, 11.758], [6.561, 7.393, 9.944], [1.737, 2.535, 6.034], [1.404, 1.349, 7.11], [3.181, 6.99, 6.613], [0.17, 6.531, 9.718], [0.522, 5.616, 8.442], [4.098, 9.515, 7.234], [9.774, 10.428, 11.916], [3.766, 1.752, 13.05], [2.936, 9.624, 8.386], [5.341, 8.984, 8.124], [10.031, 4.957, 6.064], [9.874, 9.406, 13.117], [1.696, 6.51, 6.212], [1.668, 1.547, 10.797], [3.624, 8.214, 10.657], [2.303, 4.457, 12.989], [3.284, 7.019, 8.248], [5.412, 4.876, 8.119], [3.99, 0.521, 12.098], [0.672, 1.634, 9.543], [7.129, 4.917, 10.606], [1.871, 3.975, 6.803], [2.848, 5.616, 11.035], [6.883, 3.196, 5.839], [1.57, 5.852, 12.234], [3.201, 4.171, 11.655], [3.531, 8.483, 6.112], [0.563, 0.997, 11.941], [0.426, 2.668, 5.078], [3.529, 8.085, 12.292], [5.512, 3.273, 8.233], [0.095, 1.511, 8.066], [9.039, 6.737, 9.772], [0.641, 3.563, 17.268], [0.391, 5.76, 11.101], [0.387, 5.906, 13.481], [6.562, 4.777, 5.709], [5.623, 0.321, 11.701], [8.25, 0.563, 12.24], [8.57, 10.159, 9.113], [9.449, 0.382, 7.968], [4.343, 6.039, 6.033], [8.344, 2.953, 5.231], [7.022, 1.063, 11.292], [5.497, 2.866, 9.764], [4.59, 7.425, 13.364], [0.892, 5.282, 6.904], [4.426, 1.811, 5.991], [4.299, 2.592, 7.414], [5.72, 2.302, 5.143], [7.671, 1.355, 22.449], [0.769, 2.274, 18.791], [2.418, 0.212, 22.868], [0.543, 7.749, 18.809], [4.17, 1.362, 22.448], [6.092, 9.173, 19.073], [9.439, -0.141, 17.592], [2.415, 5.465, 22.876], [0.667, 2.615, 20.87], [9.418, 7.905, 22.818], [7.747, 4.012, 17.177], [2.373, 2.998, 10.899], [4.214, 2.216, 18.751], [5.922, 0.211, 22.872], [6.01, 1.289, 18.862], [4.157, 3.466, 17.116], [2.458, 3.736, 19.166], [7.656, 2.509, 18.689], [0.412, 8.883, 17.165], [0.665, 5.14, 21.062], [4.165, 6.615, 22.446], [2.394, 10.02, 17.492], [9.418, 9.273, 21.339], [5.772, 4.966, 17.265], [7.606, 7.825, 18.78], [5.903, 3.763, 19.119], [9.617, 4.945, 17.609], [1.817, 4.914, 15.458], [9.415, 5.463, 22.879], [0.667, 1.358, 22.449], [5.919, 9.276, 21.343], [0.778, 0.828, 17.051], [5.917, 5.467, 22.875], [1.104, 6.048, 18.013], [6.416, 6.408, 18.332], [6.033, 5.881, 15.463], [7.67, -0.11, 21.051], [5.917, 2.654, 22.823], [9.419, 2.65, 22.831], [2.417, 9.279, 21.34], [2.414, 7.906, 22.812], [0.667, 7.866, 20.859], [7.668, 6.612, 22.448], [0.667, -0.107, 21.053], [9.417, 4.022, 21.356], [7.677, 2.613, 20.87], [5.914, 7.908, 22.818], [4.197, 0.498, 17.238], [4.168, 7.867, 20.86], [2.451, 1.158, 18.948], [2.494, 4.792, 17.347], [3.971, 6.134, 17.034], [9.433, 9.12, 19.248], [6.132, -0.249, 17.411], [5.693, 8.932, 15.806], [7.672, 7.862, 20.862], [4.167, 5.14, 21.063], [2.232, 8.919, 19.11], [4.171, -0.107, 21.056], [5.918, 4.028, 21.354], [2.42, 2.653, 22.823], [7.754, 1.043, 17.072], [9.41, 3.774, 19.244], [10.237, 3.467, 14.34], [0.666, 6.614, 22.445], [7.949, 8.988, 17.128], [4.523, 7.436, 15.474], [9.416, 0.207, 22.869], [9.251, 6.611, 18.613], [7.67, 5.139, 21.062], [2.415, 4.026, 21.352], [4.17, 2.615, 20.866], [7.152, 8.833, 13.525], [1.92, 2.171, 14.654], [9.737, 5.671, 15.688], [3.561, 9.63, 12.834], [2.946, 8.648, 16.03], [7.802, 4.655, 13.904], [0.674, 8.095, 14.752], [9.45, 1.298, 18.965]]}, "run_times": ["melt and quench of 2 cells with the learned potential PET-MAD, 64 runs (152 atoms): 2,449 to 5,325 s each on 4 vCPUs (AMD EPYC, Intel Xeon).", "r²SCAN relaxation, 127 runs (152 atoms): 85 to 1,193 s each on 16 vCPUs (AMD EPYC, Intel Xeon).", "HSE06 single point, 4 runs (152 atoms): 328 to 542 s each on 16 vCPUs (AMD EPYC)."]}